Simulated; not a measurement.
{"formula": "KSmHP3O10", "space_group": "P-1", "property": "electronic permittivity and Born charges", "method": {"name": "HSE06 perturbation theory, with the ions held, on the structure from r²SCAN", "program": "our DFT code", "known_error": "In our tests of HSE06 on 19 crystals without moments, the electronic permittivity was typically 2% from the measured one, and at worst 35% too low, but no tested crystal was molecular or hydrogen-bonded or had 4f in the core."}, "notes": ["The indices and the reflectance, at normal incidence, hold well below the gap and above the vibrations, and the polarisability is by Clausius and Mossotti's relation. A single permittivity is a mean over directions, and the single index and the reflectance follow from the mean electronic permittivity. The principal indices are listed lowest first, and the birefringence is their spread.", "Tensors have x along a and y in the plane of a and b, and a Born tensor is that of the atom at its site's listed position, with a row for each direction of the field. An element's sites are numbered in the structure's order.", "The structure's stability wasn't tested in HSE06.", "The remaining notes are on the crystal's structure and ground state.", "Sm is calculated as trivalent, with its 4f electrons held in the core, so their moment and levels are left out. Its PAW file is pslibrary's, regenerated with an added f projector that was set by agreement with VASP.", "Sm's empty 4f level may really lie below the conduction band, and narrow the gap.", "The gap in r²SCAN is usually too narrow, unless a real 4f level lies inside it."], "values": {"electronic_permittivity": 2.49, "refractive_index": 1.58, "principal_refractive_indices": [1.559, 1.575, 1.596], "birefringence": 0.038, "reflectance_below_the_gap": 0.05, "electronic_polarisability_Å3_per_formula_unit": 16.7, "electronic_permittivity_tensor": [[2.5, 0.02, 0.03], [0.02, 2.51, 0.03], [0.03, 0.03, 2.45]], "born_charges_e": [{"site": "K", "mean": 1.25, "tensor": [[1.23, -0.03, -0.06], [-0.04, 1.1, -0.02], [-0.09, -0.02, 1.43]]}, {"site": "Sm", "mean": 3.87, "tensor": [[4.26, -0.15, 0.03], [-0.18, 4.15, 0.06], [0.01, -0.04, 3.2]]}, {"site": "H", "mean": 0.89, "tensor": [[0.78, 0.42, 0.4], [0.48, 0.76, 0.44], [0.83, 0.8, 1.14]]}, {"site": "P1", "mean": 3.51, "tensor": [[3.56, -0.1, 0.09], [0.53, 3.89, -0.24], [0.26, 0.12, 3.07]]}, {"site": "P2", "mean": 3.52, "tensor": [[3.53, 0.39, 0.28], [0.02, 3.27, 0.04], [0.09, -0.08, 3.75]]}, {"site": "P3", "mean": 3.44, "tensor": [[3.25, 0.23, 0.12], [-0.01, 3.44, 0.34], [-0.17, 0.02, 3.62]]}, {"site": "O1", "mean": -1.57, "tensor": [[-1.95, 0.75, -0.18], [0.5, -1.61, 0.14], [-0.13, 0.05, -1.15]]}, {"site": "O2", "mean": -1.75, "tensor": [[-2.23, 0.25, 0.22], [0.29, -1.85, -0.3], [0.2, -0.21, -1.19]]}, {"site": "O3", "mean": -1.68, "tensor": [[-1.1, -0.12, -0.05], [-0.16, -2.8, -0.21], [-0.05, -0.17, -1.13]]}, {"site": "O4", "mean": -1.6, "tensor": [[-1.41, 0.31, -0.23], [0.45, -1.79, 0.56], [-0.23, 0.53, -1.62]]}, {"site": "O5", "mean": -1.51, "tensor": [[-1.1, -0.22, -0.32], [-0.25, -1.01, -0.19], [-0.37, -0.19, -2.43]]}, {"site": "O6", "mean": -1.63, "tensor": [[-1.11, -0.25, 0.46], [-0.29, -1.71, 0.73], [0.44, 0.62, -2.05]]}, {"site": "O7", "mean": -1.75, "tensor": [[-1.87, -0.81, -0.72], [-0.81, -1.95, -0.51], [-0.77, -0.57, -1.41]]}, {"site": "O8", "mean": -1.6, "tensor": [[-1.21, -0.16, -0.06], [-0.11, -1.31, -0.56], [-0.17, -0.69, -2.27]]}, {"site": "O9", "mean": -1.61, "tensor": [[-2.16, -0.14, 0.56], [-0.15, -1.01, 0.12], [0.5, 0.1, -1.67]]}, {"site": "O10", "mean": -1.77, "tensor": [[-2.45, -0.38, -0.54], [-0.27, -1.58, -0.38], [-0.34, -0.25, -1.29]]}]}, "structure": {"cell": {"a": 6.961, "b": 7.729, "c": 8.563, "alpha": 73.49, "beta": 73.52, "gamma": 82.51}, "sites": [["K", "2i", 0.2076, 0.2181, 0.038], ["Sm", "2i", 0.2253, 0.1292, 0.5117], ["H", "2i", 0.3137, 0.6974, 0.0792], ["P", "2i", 0.1467, 0.5385, 0.639], ["P", "2i", 0.3286, 0.7291, 0.8152], ["P", "2i", 0.3296, 0.8082, 0.3412], ["O", "2i", 0.0421, 0.3455, 0.3358], ["O", "2i", 0.1348, 0.9277, 0.3699], ["O", "2i", 0.1345, 0.3387, 0.6759], ["O", "2i", 0.1938, 0.891, 0.7622], ["O", "2i", 0.2571, 0.6415, 0.009], ["O", "2i", 0.278, 0.6024, 0.4489], ["O", "2i", 0.2831, 0.564, 0.7514], ["O", "2i", 0.4173, 0.8003, 0.1626], ["O", "2i", 0.4498, 0.2475, 0.2427], ["O", "2i", 0.4644, 0.869, 0.426]], "relaxed_in": "r²SCAN", "starting_structure": "a calculated one from the Materials Project"}, "ground_state": {"method": "r²SCAN", "program": "our DFT code", "energy_above_hull_meV_per_atom": 0, "magnetic_order_without_4f_moments": "none"}, "run_times": {"this_property": ["Our DFT code, HSE06 single point (32 atoms, 8 k-points): 2.0 min on 16 vCPUs (Intel Xeon).", "Our DFT code, HSE06 DFPT permittivity and Born charges with their ground state (32 atoms, 8 k-points): 12 min on 16 vCPUs (Intel Xeon).", "Together these used 3.7 vCPU-hours."]}}